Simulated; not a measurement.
{"formula": "Bi6ZnO7(PO4)2", "space_group": "C2", "property": "point defect", "of": {"defect": "Fe on Zn's site"}, "method": {"name": "HSE06 supercell at one k-point, with the atoms held where r²SCAN left them after a search in PBEsol, and corrected for its size", "program": "VASP 6.6.1, with our DFT code for the band gap and the permittivities, and pydefect 0.10.1 for the correction", "known_error": "Twelve levels of V to Ni in five semiconductors, none an oxide or halide, lay 0.2 eV too near the valence band on average and up to 0.75."}, "notes": ["Charges from +2 to −2 were calculated, in a supercell of 144 atoms whose images lie 11.2 Å apart. There, at one mean-value k-point, away from Γ, VASP relaxed 30 defect structures with PBEsol, and then, with r²SCAN, the best at each charge that the defect held. A relaxation stops, often at its first step in the second functional, once it is predicted to gain under 4 meV more in the first or 8 meV in the second, and that gain is counted. One that runs out of steps may have up to 50 meV left. The size correction (after Kumagai and Oba) uses a static permittivity of 20 to 38 by axis.", "An electron that might trap itself beside it wasn't sought. Only the nearest neighbours are listed, so longer bonds may be left out.", "The remaining notes are on the crystal's structure and ground state.", "With spin–orbit coupling a gap in r²SCAN is usually too narrow, so it needn't be nearer the real one than the gap without."], "caution": "Some of these results are doubtful; see the notes after them.", "values": {"host_band_gap_eV": 4.06, "stable_charges": [2, 1, 0, -1, -2], "transition_levels": [{"charges": "+2/+1", "above_valence_band_eV": 0.07, "below_conduction_band_eV": 3.99}, {"charges": "+1/0", "above_valence_band_eV": 2.45, "below_conduction_band_eV": 1.61}, {"charges": "0/-1", "above_valence_band_eV": 3.76, "below_conduction_band_eV": 0.3}, {"charges": "-1/-2", "above_valence_band_eV": 3.77, "below_conduction_band_eV": 0.29}]}, "structure": {"cell": {"a": 15.232, "b": 5.456, "c": 17.123, "beta": 104.6}, "sites": [["Bi", "4c", 0.0219, 0, 0.4039], ["Bi", "4c", 0.0278, 0.543, 0.7444], ["Bi", "4c", 0.0709, 1.0072, 0.924], ["Bi", "4c", 0.0958, 0.5032, 0.0881], ["Bi", "4c", 0.1429, 0.0201, 0.244], ["Bi", "4c", 0.2083, 0.4855, 0.3904], ["Zn", "4c", 0.1893, 0.9761, 0.77], ["P", "4c", 0.1389, 0.4371, 0.5754], ["P", "4c", 0.2163, 0.4667, 0.8979], ["O", "2a", 0, 0.26, 0], ["O", "2a", 0, 0.7502, 0], ["O", "4c", 0.0229, 0.7373, 0.1612], ["O", "4c", 0.0327, 0.2333, 0.1595], ["O", "4c", 0.0516, 0.3837, 0.6044], ["O", "4c", 0.0688, 0.911, 0.7099], ["O", "4c", 0.0924, 0.7201, 0.3375], ["O", "4c", 0.0944, 0.2102, 0.3365], ["O", "4c", 0.1409, 0.2719, 0.5026], ["O", "4c", 0.1438, 0.7087, 0.5553], ["O", "4c", 0.1754, 0.6945, 0.8462], ["O", "4c", 0.176, 0.4502, 0.9706], ["O", "4c", 0.1808, 0.2386, 0.8438], ["O", "4c", 0.1795, -0.0239, 0.0835], ["O", "4c", 0.2063, 0.4034, 0.2646], ["O", "4c", 0.2222, 0.3598, 0.6449]], "relaxed_in": "r²SCAN", "starting_structure": "a calculated one from the Materials Project"}, "ground_state": {"method": "r²SCAN", "program": "our DFT code", "energy_above_hull_meV_per_atom": 0, "magnetic_order": "none"}, "notes_on_the_results": {"notes": ["VASP then ran HSE06 on five of the defect's structures and on the perfect cell, with the atoms held. Those are the states that were stable in r²SCAN or might become so, with any other spin that lay lowest in PBEsol but that neither of the two could hold, and the hybrid hasn't tested any other charge. The valence-band top is the perfect cell's highest level, moved by r²SCAN's step from its k-point to the true top, and the gap of 4.1 eV is HSE06's by our DFT code. These values leave out spin–orbit coupling, which narrows the ground state's gap by 0.39 eV.", "As the Fermi level rises through the gap, the defect's charge goes from +2 to +1, then 0, then −1, then −2. (+2/+1) lies 0.07 eV above the valence-band top and 3.99 eV below the conduction-band bottom. (+1/0) lies 2.45 eV above the valence-band top and 1.61 eV below the conduction-band bottom. (0/−1) lies 3.76 eV above the valence-band top and 0.30 eV below the conduction-band bottom. (−1/−2) lies 3.77 eV above the valence-band top and 0.29 eV below the conduction-band bottom.", "Counting from the valence-band top, the study from r²SCAN's energies, in the same gap, has (+2/+1) at 0.77 eV; (+1/0) at 2.79 eV; (0/−1) at 3.54 eV; (−1/−2) at 3.71 eV.", "At a charge of 0, with four unpaired electrons and 94% of the atoms' spin on one Fe, it has 3 O at 1.87 to 1.96 Å, where Zn had 4 O at 1.87 to 2.06 Å (of which 1 O is now 2.33 Å away), and lies 0.3 Å off the site. At a charge of −1, with three unpaired electrons and 84% of the atoms' spin on one Fe, it has 4 O at 1.84 to 2.17 Å, where Zn had 4 O at 1.87 to 2.06 Å, and lies 0.4 Å off the site. At a charge of +1, with five unpaired electrons and 86% of the atoms' spin on one Fe, it has 5 O at 1.84 to 2.15 Å, where Zn had 4 O at 1.87 to 2.06 Å, and lies 0.3 Å off the site, and 2 O atoms have moved 0.7 to 0.8 Å towards the defect's site. At a charge of −2, with four unpaired electrons and 88% of the atoms' spin on one Fe, it has 4 O at 1.85 to 2.15 Å, where Zn had 4 O at 1.87 to 2.06 Å, and lies 0.4 Å off the site, and 2 O atoms have moved 1.2 to 1.3 Å off their sites. At a charge of +2, with four unpaired electrons and 88% of the atoms' spin on one Fe, it has 5 O at 1.77 to 1.98 Å, where Zn had 4 O at 1.87 to 2.06 Å, and lies 0.3 Å off the site, and 2 O atoms have moved 1.1 to 1.3 Å towards the defect's site.", "Where Fe has a partly filled d or f shell, its levels are less sure, since its structures and spins come from semilocal functionals, and a hybrid too can misplace such a shell. That near the valence-band top, and at so high a charge, (+2/+1) may not lie in the gap at all, given the error of the correction for the cell's size. That near the conduction-band bottom, and at so high a charge, (−1/−2) may not lie in the gap at all, given the error of the correction for the cell's size.", "The charge −1 is stable by only 0.01 eV, which is within this method's error, so it may not be stable at all. In such a compound of Bi, HSE06's gap may be too wide as well as too narrow, and the levels' depths err with it.", "The remaining notes are on the crystal's structure and ground state.", "The ground state's band edges weren't searched for again with spin–orbit coupling, so its gap with that may be too wide.", "Without spin–orbit coupling, a wide gap in r²SCAN of an oxide of Bi is typically within about 10% of the measured edge of absorption."]}, "run_times": {"this_property": ["Our DFT code, r²SCAN single point, 2 runs (48 atoms): 20 s (25 k-points) and 49 s (80 k-points) on 16 vCPUs (AMD EPYC).", "Our DFT code, HSE06 single point with band energies (48 atoms, 12 k-points, bands at 5 k-points): 7.1 min on 32 vCPUs (AMD EPYC).", "Our DFT code, r²SCAN single point with band energies (48 atoms, 36 k-points, bands at 4 k-points): 28 s on 16 vCPUs (AMD EPYC).", "Our DFT code, r²SCAN DFPT Γ-point phonons, permittivity and Born charges with their ground state (48 atoms, 25 k-points, further k-points of its own for the field's response): 9.5 min on 16 vCPUs (AMD EPYC).", "pydefect, finite-size charge corrections, 35 runs: 2 to 4 s each on 4 vCPUs (AMD EPYC), summing to 1.9 min.", "Its runs, timed or not, include those on the perfect crystal, and the semilocal search for the defect's structures."]}}